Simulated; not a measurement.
{"formula": "Mg2Ni7Al12", "space_group": "P-6", "property": "orbital make-up of the electronic states", "method": {"name": "r²SCAN, with Löwdin's projections of the states", "program": "our DFT code", "known_error": "In our tests on 61 crystals, our DFT code and VASP agreed within 0.05 eV on a centre and 1 point on a share nine times in ten, but another choice of orbitals often changes a share by 10 to 60% of itself, and typically moves a centre by 0.1 eV, or by 0.3 for an early metal's d and 0.7 for a metal's p."}, "notes": ["Our DFT code projects the states on free atoms' orbitals, made orthogonal by Löwdin's method, and our own script averages over energy, so counts and shares are approximate.", "A shell's centre is the mean energy of the middle 80% of its filled states, over all its element's atoms, and its marks are the means around their 10% and 90% points. Its count includes its share of the bonds, so a formally empty shell has one too.", "Energies are from the Fermi level, and states are counted down to −12 eV, or −17 for Al 3p. A shell may have gaps between its marks, so its centre is a mean and needn't be a level. Weight in a distant band can pull a mark far out, and the centre too.", "Densities of states are of both spins, and are converged to about 5%, except beside narrow peaks and in dips. Those at the Fermi level are averaged over about 0.1 eV, so beside a steep edge they take in its tail.", "The rest of the states lies in shells that aren't named, such as most elements' outer s, or in no orbital, as between the atoms. Most metals' empty p shells aren't projected on, so their neighbours' counts and shares take in part of that weight."], "structure": {"cell": {"a": 10.59, "c": 2.967}, "sites": [["Mg", "1a", 0, 0, 0], ["Mg", "1d", "1/3", "2/3", 0.5], ["Ni", "1e", "2/3", "1/3", 0], ["Ni", "3j", 0.0812, 0.4649, 0], ["Ni", "3k", 0.2401, 0.1967, 0.5], ["Al", "3j", 0.1118, 0.71, 0], ["Al", "3j", 0.4009, 0.1676, 0], ["Al", "3k", 0.0523, 0.2665, 0.5], ["Al", "3k", 0.5168, 0.4166, 0.5]], "relaxed_in": "r²SCAN", "starting_structure": "a calculated one from the Alexandria database"}, "values": {"filled_shells": {"Ni 3d": {"electrons_per_atom": 9.0, "centre_eV": -2.35, "lower_mark_eV": -3.6, "upper_mark_eV": -1.3}, "Al 3p": {"electrons_per_atom": 2.4, "centre_eV": -4.24, "lower_mark_eV": -8.4, "upper_mark_eV": -0.9}}, "states_at_the_fermi_level_per_eV_per_atom": 0.34, "mean_states_per_eV_per_atom_in_ranges_from_the_fermi_level": {"−1.5 to 0 eV": 0.47, "−0.3 to 0 eV": 0.29, "0 to 0.3 eV": 0.3, "0 to 1.5 eV": 0.29}, "shares_at_the_fermi_level_percent": {"Ni 3d": 39, "Al 3p": 36, "the rest": 25}, "states_at_the_fermi_level_per_eV_per_atom_of_its_element": {"Ni 3d": 0.39, "Al 3p": 0.21}}, "ground_state": {"method": "r²SCAN", "program": "our DFT code", "energy_above_hull_meV_per_atom": 120, "magnetic_order": "none"}, "notes_on_the_results": {"notes": ["Within 1.5 eV of the Fermi level the density of states, per eV and atom and averaged over about 0.1 eV, is highest (0.65) at −1.25 eV. Within 1.5 eV of the Fermi level it is lowest (0.24) at +1.10 eV."]}, "run_times": {"this_property": ["Our DFT code, r²SCAN single point with density of states (21 atoms, 192 k-points, 1,078-point k-mesh for the density of states): 99 s on 16 vCPUs (Intel Xeon)."]}}